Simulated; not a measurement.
{"formula": "RbTl(CO3)2", "space_group": "C2/c", "property": "relaxed structure and formation energy", "method": {"name": "r²SCAN", "program": "our DFT code", "known_error": "On oxides and halides in our tests, it missed measured formation enthalpies by 0.07 eV per atom and volumes by 1% on average. Its competing phases and elements may have used any of our builds. Put on one zero, their energies agreed within 0.13 meV per atom in nine of ten, but about one magnetic run in fifty ended in another state."}, "notes": ["A learned potential took the relaxation's first steps, and DFT finished it. No distortion of lower symmetry was looked for, except any that an order of spins or orbitals brings, so the crystal may be unstable against one.", "The values with spin–orbit coupling rest on a further run, with no atom moved. All the others leave it out. In our tests on six compounds, our DFT code and VASP differed by 0.01 eV per atom on average in the coupling's effect on the formation energy.", "The hull is built from a list of measured and predicted phases of these elements, in the same method. Most of those were relaxed by a learned potential and then loosely by DFT, which in a few left the potential's cell as it was.", "Without spin–orbit coupling, which lowers free atoms of Tl, Pb, Bi and Po, the cohesive energy is too high.", "A label such as O1 counts that element's sites, in the structure's order.", "The formation energy is relative to bcc Rb, hcp Tl, graphite and O₂ molecules.", "Our list of phases has no other structure of this formula, so none was compared.", "The gap in r²SCAN is typically 20 to 30% too narrow, by our tests."], "structure": {"cell": {"a": 9.04, "b": 9.518, "c": 7.201, "beta": 115.82}, "sites": [["Rb", "4e", 0, 0.1018, 0.25], ["Tl", "4e", 0, 0.6428, 0.25], ["C", "8f", 0.2196, 0.3954, 0.2336], ["O", "8f", 0.084, 0.3492, 0.0936], ["O", "8f", 0.1425, 0.1676, 0.7053], ["O", "8f", 0.2232, 0.4882, 0.8307]], "relaxed_in": "r²SCAN", "before_relaxation": {"source": "a calculated one from the Alexandria database", "space_group": "C2/c", "cell": {"a": 9.145, "b": 9.716, "c": 7.316, "beta": 114.16}, "sites": [["Rb", "4e", 0, 0.1023, 0.25], ["Tl", "4e", 0, 0.6455, 0.25], ["C", "8f", 0.221, 0.3922, 0.23], ["O", "8f", 0.0947, 0.3393, 0.0929], ["O", "8f", 0.1397, 0.1667, 0.6958], ["O", "8f", 0.2174, 0.489, 0.8146]]}}, "values": {"formation_energy_eV_per_atom": -1.433, "energy_above_hull_meV_per_atom": 0, "cohesive_energy_eV_per_atom": 4.94, "band_gap_eV": 2.14, "gap_is_direct": false, "least_direct_gap_eV": 2.5, "density_g_per_cm3": 4.88, "volume_Å3_per_atom": 13.94, "magnetic_order": "none", "formation_energy_with_spin_orbit_eV_per_atom": -1.421, "band_gap_with_spin_orbit_eV": 2.15, "least_direct_gap_with_spin_orbit_eV": 2.51, "dimensions_of_bonding": 3, "is_polar": false, "nearest_neighbours_Å": {"C–O": 1.28, "Tl–O": 2.22, "Rb–O": 2.85}, "neighbours": {"Rb": "10 O at 2.85 to 3.16 Å and 2 C at 3.17 Å [4 more C at 3.46 to 3.47 Å]", "Tl": "6 O (2 at 2.22, 2 at 2.25 and 2 at 2.32 Å) [TlO₆ octahedron, angles 76 to 112°]", "C": "3 O (2 at 1.28 and 1 at 1.30 Å) and 1 Rb at 3.17 Å", "O1": "1 C at 1.28 Å, 1 Tl at 2.25 Å (C–O–Tl 127°) and 1 Rb at 2.85 Å", "O2": "1 C at 1.28 Å, 1 Tl at 2.32 Å (C–O–Tl 147°) and 2 Rb at 2.95 and 3.02 Å", "O3": "1 C at 1.30 Å, 1 Tl at 2.22 Å (C–O–Tl 122°) and 2 Rb at 2.93 and 3.16 Å"}, "lowest_mixture_of_other_formulas": [{"formula": "TlCO3", "space_group": "R-3", "share_of_atoms": 0.5, "formation_energy_eV_per_atom": -1.217, "structure_is_by_analogy": true}, {"formula": "Rb2C2O5", "space_group": "P2_1", "share_of_atoms": 0.45, "formation_energy_eV_per_atom": -1.755, "structure_is_from": "our own calculations"}, {"formula": "O2", "space_group": "C2/m", "share_of_atoms": 0.05, "formation_energy_eV_per_atom": -0.028, "structure_is_from": "the Materials Project"}], "energy_above_that_mixture_meV_per_atom": -34}, "notes_on_the_results": {"notes": ["Through its 6 O, Tl shares corners with 6 C. Through its 3 O, C shares corners with 3 Tl. That count leaves out Rb.", "The relaxed crystal is itself among the listed phases, one from Alexandria.", "No moments survive from a start with parallel spins.", "The band gap is indirect, from the zone-boundary point k = (0, 1, 0) to Γ. The least direct gap lies at Γ. Here k is in the reciprocal axes of the conventional cell."]}, "run_times": {"relaxation_and_ground_state": ["The learned potential PET-MAD, first guess at the structure, which DFT may not use (20 atoms): 16 s on 4 vCPUs (AMD EPYC).", "Our DFT code, r²SCAN single point, 2 runs (20 atoms): 10 s (36 k-points, spin-polarised) and 10 s (3×3×3 k-mesh) on 4 vCPUs.", "Our DFT code, r²SCAN single point (20 atoms, 144 k-points): 9 s on 16 vCPUs (Intel Xeon).", "Our DFT code, r²SCAN relaxation (20 atoms, 36 k-points, 6 steps): 13 s on 16 vCPUs (Intel Xeon).", "Our DFT code, r²SCAN single point with band energies (20 atoms, 36 k-points, bands at 91 k-points): 15 s on 16 vCPUs (Intel Xeon).", "Our DFT code, r²SCAN single point with band energies (20 atoms, 36 k-points, bands at 21 k-points): 18 s on 4 vCPUs (Intel Xeon).", "Our DFT code, r²SCAN+SOC single point with band energies (20 atoms, 3×3×3 k-mesh, bands at 11 k-points): 20 s on 16 vCPUs (Intel Xeon).", "Together these used 19 vCPU-minutes."]}}